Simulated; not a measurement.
{"formula": "Ba6SnO2", "space_group": "C2/m", "property": "plasma frequency and Fermi velocity", "method": {"name": "r²SCAN+rVV10", "program": "The DFT code and BoltzTraP2 26.3.1", "known_error": "In our tests on 28 metals, its plasma frequencies missed the measured ones by 13% in the median and were mostly too high, most of all in the magnets Fe and FeSn, at 1.7 and 2.6 times the measured."}, "notes": ["BoltzTraP2 interpolated the bands from 1139 irreducible k-points. The sums over the Fermi surface are at 300 K, without spin–orbit coupling. The plasma frequency is Drude's, unscreened. All electrons are taken to have one mean free path λ, which isn't calculated. Correlations that make electrons heavier are left out.", "These are the figures of the magnetic order that is given, and can change much with that order."], "caution": "The crystal's structure or ground state is in some doubt; see the notes after the results.", "values": {"plasma_frequency_eV": 1.05, "rms_fermi_velocity_1e5_m_per_s": 2.11, "resistivity_times_mean_free_path_1e-16_ohm_m2": 104, "lowest_plasma_frequency_eV": 0.85, "highest_plasma_frequency_eV": 1.24, "resistivity_times_mean_free_path_along_best_axis_1e-16_ohm_m2": 76.7, "resistivity_times_mean_free_path_along_worst_axis_1e-16_ohm_m2": 153, "spin_polarisation_of_current_percent": 26}, "structure": {"cell": {"a": 15.13, "b": 5.637, "c": 10.974, "beta": 128.05}, "sites": [["Ba", "4i", 0.009, 0, 0.3221], ["Ba", "4i", 0.2871, 0, 0.1337], ["Ba", "4i", 0.3363, 0, 0.7799], ["Sn", "2a", 0, 0, 0], ["O", "4i", 0.1989, 0, 0.8437]], "relaxed_in": "r²SCAN+rVV10", "starting_structure": "a calculated one from the Alexandria database"}, "ground_state": {"method": "r²SCAN+rVV10", "program": "dft", "energy_above_hull_meV_per_atom": 110, "magnetic_order": "ferromagnetic", "kind_of_order_is_decided_in_this_method": false}, "notes_on_the_results": {"notes": ["The plasma frequency is 1.24 eV at 19° from a, 1.03 along b and 0.85 at 19° from the normal to the ab plane, with a root mean square of 1.05.", "The resistivity times λ is 76.7 × 10⁻¹⁶ Ω m² at 17° from a, 107 along b and 153 at 17° from the normal to the ab plane, with a harmonic mean of 104.", "The mean plasma frequency is 0.83 eV for the majority spin and 0.64 eV for the minority spin, which add in squares. In these sums the two spins have 0.18 and 0.20 states per eV and atom, with root-mean-square velocities of 2.43 and 1.78 × 10⁵ m/s. With one relaxation time, the current's spin polarisation is 26%, in favour of the majority spin.", "The remaining notes are on the crystal's structure and ground state.", "The magnetic order is undecided, since no order with opposed spins was tried. DFT often gives a metal weak moments that the real one lacks, so this one's may not be real."]}, "run_times": {"this_property": ["r²SCAN+rVV10 single point with band energies, 7 runs (9 atoms, 288 k-points, spin-polarised): from 37 s (bands at 64 k-points) to 97 s (bands at 1,139 k-points) on 16 vCPUs (AMD EPYC), summing to 7.0 min.", "BoltzTraP2, band interpolation and Boltzmann transport, 4 runs (9 atoms, 8 bands): from 2 s (64 irreducible k-points) to 5 s (1,139 irreducible k-points) on 4 vCPUs (AMD EPYC), summing to 12 s.", "Together these used 1.9 vCPU-hours."]}}